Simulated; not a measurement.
{"formula": "Sr6RhIr", "space_group": "C2/m", "property": "plasma frequency and Fermi velocity", "method": {"name": "r²SCAN+rVV10", "program": "The DFT code and BoltzTraP2 26.3.1", "known_error": "In our tests on 28 metals, its plasma frequencies missed the measured ones by 13% in the median and were mostly too high, most of all in the magnets Fe and FeSn, at 1.7 and 2.6 times the measured."}, "notes": ["BoltzTraP2 interpolated the bands from 193 irreducible k-points. The sums over the Fermi surface are at 300 K, without spin–orbit coupling. The plasma frequency is Drude's, unscreened. All electrons are taken to have one mean free path λ, which isn't calculated. Correlations that make electrons heavier are left out."], "caution": "The crystal's structure or ground state is in some doubt; see the notes after the results.", "structure": {"cell": {"a": 7.348, "b": 12.671, "c": 7.344, "beta": 107.07}, "sites": [["Sr", "4i", 0.2501, 0, 0.7479], ["Sr", "8j", 0.2476, 0.3453, 0.7501], ["Rh", "2a", 0, 0, 0], ["Ir", "2d", 0, 0.5, 0.5]], "relaxed_in": "r²SCAN+rVV10", "starting_structure": "a calculated one from the Alexandria database"}, "values": {"plasma_frequency_eV": 2.4, "rms_fermi_velocity_1e5_m_per_s": 3.87, "resistivity_times_mean_free_path_1e-16_ohm_m2": 35.3, "lowest_plasma_frequency_eV": 2.21, "highest_plasma_frequency_eV": 2.7, "resistivity_times_mean_free_path_along_best_axis_1e-16_ohm_m2": 29.2, "resistivity_times_mean_free_path_along_worst_axis_1e-16_ohm_m2": 42.1}, "ground_state": {"method": "r²SCAN+rVV10", "program": "dft", "energy_above_hull_meV_per_atom": 59, "magnetic_order": "none"}, "notes_on_the_results": {"notes": ["The plasma frequency is 2.70 eV at 11° from the normal to the bc plane, 2.26 along b and 2.21 at 11° from c, with a root mean square of 2.40. On their own k-mesh, these sums have 0.60 states per eV and atom at the Fermi level.", "The resistivity times λ is 29.2 × 10⁻¹⁶ Ω m² at 20° from the normal to the bc plane, 36.9 along b and 42.1 at 20° from c, with a harmonic mean of 35.3.", "The remaining notes are on the crystal's structure and ground state.", "Another structure of this formula, one from OQMD in space group Amm2, lies 28 meV per atom below the crystal."]}, "run_times": {"this_property": ["r²SCAN+rVV10 single point with band energies, 3 runs (8 atoms, 135 k-points): from 6 s (bands at 75 k-points) to 28 s (bands at 193 k-points) on 16 vCPUs, summing to 55 s.", "BoltzTraP2, band interpolation and Boltzmann transport, 2 runs (8 atoms, 5 bands): 3 s (75 irreducible k-points) and 3 s (193 irreducible k-points) on 4 vCPUs (AMD EPYC).", "Together these used 15 vCPU-minutes."]}}